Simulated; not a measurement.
{"formula": "BiVO4", "space_group": "I4_1/a", "property": "self-trapping of a carrier as a small polaron", "of": {"carrier": "hole"}, "method": {"name": "r²SCAN supercell at one k-point, searched from several distortions in PBEsol, with the carrier's self-interaction avoided by taking its energy from an orbital of the distorted, neutral cell and its forces from a run with a twentieth of it, and corrected for the cell's size", "program": "VASP 6.6.1, with our DFT code for the permittivities, and pydefect 0.10.1 for the correction", "known_error": "In 34 cases in oxides and halides, of which only three were free holes, it agreed with measurement on whether a carrier traps itself."}, "notes": ["A starting distortion around a single atom was calculated for O and Bi, and for no other element.", "The values leave out spin–orbit coupling.", "The remaining notes are on the crystal's structure and ground state.", "With spin–orbit coupling a gap in r²SCAN is usually too narrow, so it needn't be nearer the real one than the gap without."], "values": {"trapping_energy_eV": 0.0}, "structure": {"origin_choice": 2, "cell": {"a": 5.121, "c": 11.621}, "sites": [["Bi", "4a", 0, 0.25, 0.125], ["V", "4b", 0, 0.25, 0.625], ["O", "16f", 0.1391, 0.0011, 0.7037]], "relaxed_in": "r²SCAN", "starting_structure": "a calculated one from the Materials Project"}, "ground_state": {"method": "r²SCAN", "program": "our DFT code", "energy_above_hull_meV_per_atom": 0, "magnetic_order": "none"}, "notes_on_the_results": {"notes": ["The supercell has 60 atoms, and its images lie 10.0 Å apart. In that cell, at one mean-value k-point, away from Γ, VASP relaxed five starting distortions with PBEsol, and then with r²SCAN the lowest that stayed localised and the likeliest that didn't. In r²SCAN, at that k-point, the undistorted cell's highest filled orbital is 77% on O and 18% on Bi, counting only what lies within spheres about the atoms.", "No self-trapped hole was found. Held on a pair of O that were 2.77 Å apart, it costs 0.18 eV more than a free hole at the valence-band top, and is on the verge of spreading out. So the trapping energy is given as 0. A large polaron, wider than the cell, isn't ruled out.", "The remaining notes are on the crystal's structure and ground state.", "The crystal's relaxation began in space group C2/c with 12 atoms in the primitive cell, and ended within 0.03 Å of the higher symmetry of space group I4_1/a.", "Without spin–orbit coupling, a wide gap in r²SCAN of an oxide of Bi is typically within about 10% of the measured edge of absorption."]}, "run_times": {"this_property": ["Our DFT code, r²SCAN single point, 2 runs (12 atoms): 6 s (75 k-points) and 16 s (256 k-points) on 4 vCPUs (AMD EPYC).", "Our DFT code, r²SCAN single point with band energies (12 atoms, 75 k-points, bands at 125 k-points): 9 s on 16 vCPUs (AMD EPYC).", "Our DFT code, r²SCAN DFPT Γ-point phonons, permittivity and Born charges with their ground state (12 atoms, 96 k-points, further k-points of its own for the field's response): 28 s on 16 vCPUs (AMD EPYC).", "Our DFT code, r²SCAN DFPT Γ-point phonons with their ground state (12 atoms, 384 k-points): 54 s on 16 vCPUs (AMD EPYC).", "pydefect, finite-size charge corrections, 6 runs: 3 to 4 s each on 4 vCPUs (AMD EPYC), summing to 19 s."]}}